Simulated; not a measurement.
{"formula": "LaAuGa", "space_group": "Pnma", "property": "Mössbauer parameters", "of": {"nucleus": "197Au"}, "method": {"name": "r²SCAN", "program": "dft", "known_error": "Those of linear gold(I) were 11 to 38% too small, and those of square-planar gold(III) up to 1.9 mm/s off, most of all where the measured one is near zero."}, "notes": ["Spin–orbit coupling is left out, which can move the gradients at and beside Au. In our tests it moved some heavy elements' by next to nothing, and Bi's in Bi₂Se₃ by over half.", "The line was fitted to shifts from −1.47 to +2.45 mm/s, so one outside that range may be further off."], "values": {"sites": {"Au": {"isomer_shift_mm_per_s": null, "quadrupole_splitting_mm_per_s": 2.53, "Vzz_1e21_V_per_m2": 23.7, "asymmetry": 0.23, "Vzz_axis": "at 86° to its shortest bond (to Ga)"}}}, "structure": {"cell": {"a": 7.648, "b": 4.628, "c": 7.905}, "sites": [["La", "4c", 0.0038, 0.25, 0.2179], ["Au", "4c", 0.2866, 0.25, 0.9167], ["Ga", "4c", 0.1958, 0.25, 0.5838]], "relaxed_in": "r²SCAN", "starting_structure": "a calculated one from the Alexandria database"}, "ground_state": {"method": "r²SCAN", "program": "dft", "energy_above_hull_meV_per_atom": 43, "magnetic_order": "none"}, "notes_on_the_results": {"notes": ["The parameters are for atoms at rest. Velocities are for the γ ray of 77.3 keV. The splitting has the sign of eQVzz, for the ground level's tabulated quadrupole moment Q of +547 mb (Stone, IAEA, INDC(NDS)-0833, 2021).", "At Au the isomer shift comes out as +4.62 mm/s.", "By Löwdin's projections in the DFT code, Au's d orbitals hold 9.52 electrons, and dxy + dx²−y² − (dxz + dyz)/2 − dz² is −0.03, with z along the axis of Vzz. These counts move charge from anions to cations, so they compare only between sites with like neighbours, and to about 0.03 electron. A positive imbalance makes Vzz more positive, but uneven p orbitals, which aren't counted, often outweigh it.", "The isomer shift is against a source in Pt, from the density at the nucleus by a straight line that is fitted to the measured shifts of 12 sites. It misses those by nearly a fifth of their range, so the shift isn't given as a value.", "The remaining notes are on the crystal's structure and ground state.", "The crystal lies 43 meV per atom above another structure of this formula, one from Alexandria in space group Imm2."]}, "run_times": {"this_property": ["r²SCAN single point with electric field gradients (12 atoms, 686 k-points): 1.8 min on 4 vCPUs (Intel Xeon).", "r²SCAN single point with electric field gradients on a coarser k-mesh as a check (12 atoms, 320 k-points): 81 s on 4 vCPUs (Intel Xeon).", "r²SCAN single point (12 atoms, 320 k-points): 30 s on 16 vCPUs (Intel Xeon).", "Together these used 21 vCPU-minutes."]}}